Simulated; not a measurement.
{"formula": "Mg3InTe4", "space_group": "I-42m", "property": "relaxed structure and formation energy", "method": {"name": "r²SCAN+rVV10", "program": "dft"}, "notes": ["A learned potential took the relaxation's first steps, and DFT finished it. No distortion of lower symmetry was looked for, except any that an order of spins or orbitals brings, so the crystal may be unstable against one.", "The values with spin–orbit coupling rest on a further run, with no atom moved. All the others leave it out.", "The hull is built from a list of measured and predicted phases of these elements, in the same method. Most of those were relaxed by a learned potential and then loosely by DFT, which in a few left the potential's cell as it was.", "The states at the Fermi level are averaged over about 0.1 eV.", "A label such as Mg1 counts that element's sites, in the structure's order.", "The formation energy is relative to hcp Mg, fcc In and trigonal Te.", "Our list of phases has no other structure of this formula, so none was compared."], "structure": {"cell": {"a": 6.556, "c": 13.102}, "sites": [["Mg", "2a", 0, 0, 0], ["Mg", "4d", 0, 0.5, 0.25], ["In", "2b", 0, 0, 0.5], ["Te", "8i", 0.2351, 0.2351, 0.1307]], "relaxed_in": "r²SCAN+rVV10", "before_relaxation": {"source": "a calculated one from the Alexandria database", "space_group": "I-42m", "cell": {"a": 6.636, "c": 13.282}, "sites": [["Mg", "2a", 0, 0, 0], ["Mg", "4d", 0, 0.5, 0.25], ["In", "2b", 0, 0, 0.5], ["Te", "8i", 0.2345, 0.2345, 0.1311]]}}, "values": {"formation_energy_eV_per_atom": -0.766, "energy_above_hull_meV_per_atom": 115, "cohesive_energy_eV_per_atom": 3.03, "band_gap_eV": 0.0, "states_at_fermi_level_per_eV_per_atom": 0.43, "unenhanced_sommerfeld_coefficient_mJ_per_K2_per_mol_of_atoms": 1.01, "density_g_per_cm3": 4.12, "volume_Å3_per_atom": 35.2, "magnetic_order": "none", "formation_energy_with_spin_orbit_eV_per_atom": -0.758, "band_gap_with_spin_orbit_eV": 0.0, "states_at_fermi_level_with_spin_orbit_per_eV_per_atom": 0.43, "dimensions_of_bonding": 3, "is_polar": false, "nearest_neighbours_Å": {"Mg–Te": 2.77, "In–Te": 2.99}, "neighbours": {"Mg1": "4 Te at 2.77 Å [MgTe₄ tetrahedron, angles 104 to 112°]", "Mg2": "4 Te at 2.80 Å [MgTe₄ tetrahedron]", "In": "4 Te at 2.99 Å [InTe₄ tetrahedron]", "Te": "3 Mg (1 at 2.77 and 2 at 2.80 Å) and 1 In at 2.99 Å"}, "lowest_mixture_of_other_formulas": [{"formula": "MgTe", "space_group": "P6_3mc", "share_of_atoms": 0.75, "formation_energy_eV_per_atom": -1.029, "structure_is_from": "the Materials Project"}, {"formula": "InTe", "space_group": "R3m", "share_of_atoms": 0.25, "formation_energy_eV_per_atom": -0.439, "structure_is_by_analogy": true}], "energy_above_that_mixture_meV_per_atom": 115}, "notes_on_the_results": {"notes": ["Through its 4 Te, each Mg shares corners with 8 Mg (Mg–Te–Mg 112 to 113°) and 4 In. Through its 4 Te, In shares corners with 12 Mg.", "No lower state came from starting with parallel or opposed spins. The first, coarse run had moments, which died in the relaxation."], "on_the_method": {"known_error": "On compounds with a large volume per atom in our tests, it missed measured formation enthalpies by 0.06 eV per atom and volumes by 1.7% on average. Its competing phases and elements may have used any of our builds. Put on one zero, their energies agreed within 0.13 meV per atom in nine of ten, but about one magnetic run in fifty ended in another state."}}, "run_times": {"relaxation_and_ground_state": ["The learned potential PET-MAD, first guess at the structure, which DFT may not use (8 atoms): 7 s on 4 vCPUs (Intel Xeon).", "r²SCAN+rVV10 single point, 5 runs (8 atoms): from 14 s (32 k-points, spin-polarised) to 29 s (147 k-points, spin-polarised, light settings) on 4 vCPUs (Intel Xeon), summing to 1.7 min.", "r²SCAN+rVV10 single point, 2 runs (16 atoms, 64 k-points, spin-polarised, light settings): 16 to 30 s each on 16 vCPUs (Intel Xeon).", "r²SCAN+rVV10 relaxation, 3 runs (8 atoms): from 13 s (392 k-points, 4 steps) to 16 s (147 k-points, spin-polarised, 5 steps) on 16 vCPUs, summing to 43 s.", "r²SCAN+rVV10 single point with band energies (8 atoms, 144 k-points, bands at 90 k-points): 9 s on 16 vCPUs (Intel Xeon).", "r²SCAN+rVV10 single point with density of states (8 atoms, 75 k-points, 600-point k-mesh for the density of states): 16 s on 4 vCPUs (Intel Xeon).", "r²SCAN+rVV10+SOC single point with density of states (8 atoms, 75 k-points, 600-point k-mesh for the density of states): 30 s on 16 vCPUs (Intel Xeon).", "Together these used 43 vCPU-minutes."]}}